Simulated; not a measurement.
{"reaction": "[MoO₂Cl(OH)₂]²⁻ + H₂O + H⁺ + e⁻ ⇌ [MoCl(OH)₅]²⁻", "what": "Reduction of Mo(V) with 1 × chloride, at a net charge of −2, to Mo(IV), with a proton for each electron", "ligand": {"name": "chloride", "as_a_neutral_molecule": "HCl", "SMILES_without_its_movable_protons,_and_with_its_donors_numbered": "[Cl-:1]"}, "about": "An equilibrium in water at 25 °C and infinite dilution, of the sort that decides what wet etches, cleans and polishes dissolve and keep in solution. A complex here has one central atom, and is given in its lowest form found, with whatever number of bound waters that has. Ions and ligands are crossed to fill series, so many of these species would really precipitate, polymerise or react further, or form too slowly to be seen, and none of that is considered.", "series": ["Reduction of M(V) with 1 × chloride, at a net charge of −2, to M(IV), with a proton for each electron", "Reduction of Mo(V) with 1 × L, at a net charge of −2, to Mo(IV), with a proton for each electron", "Reduction of Mo(V) with n × chloride, at a net charge of −2, to Mo(IV), with a proton for each electron", "Reduction of Mo(V) with 1 × chloride, at a net charge of q, to Mo(IV), with a proton for each electron"], "method": {"solvent": "There are two models of the water, both inside a continuum. The fuller one gives each solute 12 explicit outer waters, beyond any that are bound to its centre. The other has no outer waters. The continuum has no hydrogen bonds, and hydrates small or highly charged ions too weakly, so without outer waters a reaction that neutralises charge is often too favourable by many powers of ten.", "structures": "The learned potential OrbMol-v2, with a cheap continuum and corrections from DFT, searched the number of bound waters, the donors, the protons' places, the shape and the conformation. The lowest forms were then relaxed in B3LYP-D4 by PySCF, in C-PCM water with SMD's radii, with def2-SVP on H to F, def2-TZVP on heavier atoms (less the main groups' f functions), and diffuse functions on N, chalcogens and halogens. They were ranked by their free energy in ωB97M-V, the main method, less 8 kJ/mol for each bound water, which is our estimate of its gain from outer waters. The lowest was given outer waters, as were any close second and any likely form with one or two more bound waters, which may last only among outer ones. The lowest of those was then taken, by that method and the potential's vibrations, or by DFT's own where those were in doubt. It's used in every method. The model with no outer waters uses the form from which that cluster was begun, which needn't be its own lowest. Except under its clusters, a species is described below as it is with no outer waters.", "outer_waters": "The learned potential searched about 250 arrangements of the outer waters on that form, and B3LYP-D4 relaxed the whole of the likeliest cluster in which the solute keeps its protons and ligands. Its vibrations are from one-sided differences of DFT's forces, less the potential's estimate of their anharmonic error. A solute X has the chemical potential of X(H₂O)₁₂, less that of (H₂O)₁₂ at a twelfth of the liquid's concentration. One minimum so stands for the liquid's many arrangements. Bound waters may come off as it relaxes, which leaves more than 12 outer ones, and those further ones are subtracted at water's own chemical potential. The solute's conformation isn't searched again among the waters, so it may keep an inner hydrogen bond that they would really open. A free ligand, or an ion with only water's ligands, usually has the mean of two or three independent searches. Any CCSD(T) value with outer waters is ωB97M-V's, plus what CCSD(T) changes in the reaction without them, in which each proton is for this counted as H₃O⁺ less H₂O. There is none if a species has another form among the waters.", "free_energies": "All methods share the terms for nuclear motion: a rigid rotor with B3LYP-D4's unscaled harmonic vibrations, from differences of its forces, with Grimme's free-rotor entropy for modes under about 100 cm⁻¹. Small imaginary wavenumbers, which waters' nearly free turns often give, count as real. The terms include the spin's multiplicity and the symmetry number, which for a complex and its clusters is that of its donors on the nearest ideal polyhedron, halved if it's chiral and its ligand isn't. A linear complex has the whole molecule's, if that is larger. Other forms, conformers and orbital degeneracy aren't counted. Solutes are at 1 mol/L, and water is the pure liquid.", "stand_ins": "So it searched again, with a closed-shell element standing in for the centre, for the forms and outer waters of [MoO₂Cl(OH)₂]²⁻, and for the forms and outer waters of [MoCl(OH)₅]²⁻. DFT relaxed both results with the real element, and the second was taken if it was clearly lower or a new form.", "energies": "Final energies are single points by PySCF, in the def2-TZVPD basis with density fitting, in SMD's continuum of water at 25 °C, with SMD18's radii for Br and I and at least 2 Å for each metal. Elements past Kr have def2's scalar-relativistic core potentials, and there is no other relativity, no spin–orbit coupling and no counterpoise correction. The second continuum is C-PCM, with 1.2 times the van der Waals radii (1.32 Å for H, and at least 2.4 Å for metals) and no surface tensions. The values in a vacuum are on the same structures. There most ions with two or more negative charges don't bind their last electrons, which only the basis holds in. Open shells are unrestricted. Several fillings of the centre's open shell were tried where its levels lie close.", "water": "With outer waters, a water molecule's chemical potential is the step from (H₂O)₁₂ to (H₂O)₁₃, by the means of about 16 searches of each. Without them, it's that of one molecule in the continuum, at 55.34 mol/L.", "electrons": "The electron is at the standard hydrogen electrode, with H₂ gas at 1 bar calculated in the same method.", "properties": "Charges, spins and Wiberg's bond orders are of ωB97M-V's orbitals in SMD, in intrinsic atomic orbitals that are built on the free atoms' Hartree–Fock orbitals. The frontier levels are that calculation's too, where the lowest empty one is often a diffuse state, and the dipole is about the centre of mass.", "tests": "Of 464 species that were searched again with twice the starts, 13 came out over 14 kJ/mol lower with outer waters, which is 2.5 powers of ten in a constant, and 13 as much higher. The largest fall was 25 kJ/mol. Of 925 searches of outer waters on ions that had several, 1 ended over 25 kJ/mol above their middle one, or the lower of two. Such a stray is left out, but wouldn't be noticed in a complex with a ligand, which nearly always has only one. In 189 reactions with no outer waters, ωB97M-V/def2-QZVPPD was 2.9 kJ/mol from the main method on average (4.2% of their free energies' mean size). In 189 reactions with no outer waters, ωB97M-V by Psi4 was 0.9 kJ/mol from the main method on average (1.3% of their free energies' mean size).", "runs": "The runs below include those on rival forms, whose warnings needn't apply to the forms that are used."}, "results": [{"model": "with 12 outer waters", "equation": "[MoO₂Cl(OH)₂]²⁻ + H₂O + H⁺ + e⁻ ⇌ [MoCl(OH)₅]²⁻", "known_error": "Against 76 potentials that were measured, or follow from measured constants, ωB97M-V's values with 12 outer waters were 0.20 V off on average (34% of their mean size), with a mean error of +0.12. The other methods' average misses were: PBE0-D3(BJ) 0.19, r²SCAN-D4 0.31, CCSD(T) 0.08 (on 12). Between like-charged cases that differ only in the ion or the ligand, the 104 changes were off by 35% of their measured mean size, and 96% of the 83 of 0.2 V or more had the right sign. Within one oxidation state, the 46 changes were off by 14% of their measured mean size, and 100% of the 35 of 0.2 V or more had the right sign. The check of ωB97M-V, whose marks were 0.3 V, 50% and 85%, was passed. For the 2 with this case's charges, the mean error was −0.12. For the 6 with this ligand, the mean error was +0.02, with a standard deviation of 0.19. Too few have this ion to give an error for those.", "scatter": "Independent searches of one solute's outer waters scatter by about 6 kJ/mol, which here is a standard deviation of about 0.08 in the value.", "standard potential against the hydrogen electrode, in V": {"ωB97M-V": 0.13, "PBE0-D3(BJ)": -0.12, "r²SCAN-D4": -0.33}, "agreement": "The 3 methods differ in sign, and span 0.46, or 354% of ωB97M-V's value. They share the structures and the model of the water, whose errors aren't in that spread."}, {"model": "with no outer waters", "equation": "[MoO₂Cl(OH)₂]²⁻ + H₂O + H⁺ + e⁻ ⇌ [MoCl(OH)₅]²⁻", "known_error": "Against 76 potentials that were measured, or follow from measured constants, ωB97M-V's values with no outer waters were 0.47 V off on average (83% of their mean size), with a mean error of +0.43. The other methods' average misses were: PBE0-D3(BJ) 0.36, r²SCAN-D4 0.27, LC-ωPBE-D3(BJ) 0.44, CCSD(T) 0.29 (on 12). Between like-charged cases that differ only in the ion or the ligand, the 104 changes were off by 29% of their measured mean size, and 99% of the 83 of 0.2 V or more had the right sign. Within one oxidation state, the 46 changes were off by 18% of their measured mean size, and 100% of the 35 of 0.2 V or more had the right sign. The check of ωB97M-V, whose marks were 0.3 V, 50% and 85%, was missed. For the 2 with this case's charges, the mean error was −0.19. For the 6 with this ligand, the mean error was +0.51, with a standard deviation of 0.38. Too few have this ion to give an error for those.", "standard potential against the hydrogen electrode, in V": {"ωB97M-V": -0.2, "PBE0-D3(BJ)": -0.38, "r²SCAN-D4": -0.6, "LC-ωPBE-D3(BJ)": -0.13}, "agreement": "The 4 methods agree in sign, and span 0.47, or 235% of ωB97M-V's value. They share the structures and the model of the water, whose errors aren't in that spread.", "in_another_continuum": {"ωB97M-V in C-PCM": -0.26}}], "change_per_unit_of_pH_V": -0.059, "free_energy's_parts_kJ_per_mol, with H₂ as the reductant": {"ωB97M-V energy in a vacuum": -44.2, "ωB97M-V SMD solvation": 8.4, "B3LYP-D4 nuclear motion, with spin and symmetry": 54.8, "total with no outer waters": 19.0, "ωB97M-V change to the model with outer waters": -31.1, "total with 12 outer waters": -12.1}, "species": [{"species": "[MoO₂Cl(OH)₂]²⁻", "spin": "doublet", "spins_tried": ["doublet"], "ωB97M-V_⟨S²⟩": 0.753, "coordination_number": 5, "shape": "trigonal bipyramidal", "opposite_each_other": ["Cl and OH"], "bonds_to_the_centre": [{"donor": "Cl", "B3LYP-D4_lengths_Å": [2.611], "ωB97M-V_bond_orders": [0.36]}, {"donor": "O", "B3LYP-D4_lengths_Å": [1.761, 1.763], "ωB97M-V_bond_orders": [1.48, 1.47]}, {"donor": "OH", "B3LYP-D4_lengths_Å": [1.998, 2.015], "ωB97M-V_bond_orders": [0.59, 0.59]}], "ωB97M-V_charges_e": {"Mo": 1.65, "Cl": -0.73, "O, on average": -0.88, "OH, on average": -0.58}, "ωB97M-V_spin_on_the_centre": 0.86, "most_positive_proton": {"on": "O", "ωB97M-V_charge_e": 0.374, "B3LYP-D4_bond_length_Å": 0.971}, "ωB97M-V_levels_eV": {"highest filled": -7.099, "lowest empty": 0.861}, "ωB97M-V_dipole_D": 4.29, "ωB97M-V_SMD_solvation_energy_kJ_per_mol": -857.7, "B3LYP-D4_zero_point_energy_kJ_per_mol": 83.5, "symmetry_number": 1, "searched": {"relaxations by the learned potential": 264, "constitutions ranked by DFT": 13, "forms that DFT began to relax": 14}, "B3LYP-D4_harmonic_wavenumbers_cm⁻¹": "91 136 166 179 199 216 261 276 290 420 491 555 729 772 777 875 3754 3773", "B3LYP-D4_atoms_Å": "Mo 0.000 0.000 0.000; Cl 1.285 -0.628 -2.185; O -1.188 -1.259 -0.334; O -0.201 1.650 -0.579; O 1.721 -0.489 0.891; O -0.653 0.364 1.871; H 2.384 -0.763 0.238; H 0.062 0.231 2.512", "its_clusters_with_outer_waters": [{"hydrogen_bonds_given_to_the_outer_waters": 2, "hydrogen_bonds_taken_from_them": 8, "ωB97M-V_charge_on_them_e": -0.5, "B3LYP-D4_bonds_to_the_centre_Å": {"Cl": [2.571], "O": [1.763, 1.768], "OH": [1.975, 2.037]}, "ωB97M-V_chemical_potential_less_that_with_no_outer_waters_kJ_per_mol": -16.1}], "the_first_cluster's_B3LYP-D4_atoms_Å": "Mo 0.000 0.000 0.000; Cl 0.624 -0.873 -2.336; O -0.913 -1.474 0.320; O -0.686 1.456 -0.732; O 1.922 0.013 0.457; O -0.315 0.755 1.865; H 2.556 -0.307 -0.217; H 0.007 0.162 2.583; O -3.341 -1.226 1.701; H -2.510 -1.352 1.192; H -3.290 -0.291 1.988; O -3.173 2.533 -0.258; H -2.933 3.460 -0.030; H -2.310 2.124 -0.509; O -2.034 4.012 3.202; H -2.438 4.300 4.034; H -2.413 3.116 3.006; O 0.570 3.170 2.520; H 0.269 2.248 2.265; H -0.234 3.577 2.908; O 3.061 0.010 2.908; H 3.022 0.932 3.251; H 2.669 0.055 1.996; O 0.297 3.970 -0.133; H 0.522 3.790 0.809; H -0.025 3.091 -0.444; O 0.664 -0.961 3.886; H 0.466 -1.788 3.391; H 1.579 -0.707 3.618; O 2.828 2.625 3.915; H 1.974 2.884 3.480; H 2.622 2.574 4.860; O -2.818 1.542 2.322; H -1.874 1.234 2.190; H -3.071 1.872 1.427; O 3.677 -0.958 -1.610; H 3.965 -1.859 -1.398; H 2.815 -1.074 -2.063; O -0.023 -3.149 2.286; H -0.801 -3.606 2.639; H -0.371 -2.586 1.549; O -2.183 5.040 0.574; H -1.286 4.758 0.271; H -2.184 4.818 1.530"}, {"species": "[MoCl(OH)₅]²⁻", "spin": "triplet", "spins_tried": ["triplet", "singlet"], "ωB97M-V_⟨S²⟩": 2.008, "coordination_number": 6, "shape": "octahedral", "opposite_each_other": ["Cl and OH", "OH and OH", "OH and OH"], "bonds_to_the_centre": [{"donor": "Cl", "B3LYP-D4_lengths_Å": [2.519], "ωB97M-V_bond_orders": [0.44]}, {"donor": "OH", "B3LYP-D4_lengths_Å": [2.016, 2.019, 2.022, 2.024, 2.046], "ωB97M-V_bond_orders": [0.62, 0.62, 0.61, 0.61, 0.57]}], "ωB97M-V_charges_e": {"Mo": 1.62, "Cl": -0.68, "OH, on average": -0.59}, "ωB97M-V_spin_on_the_centre": 1.87, "most_positive_proton": {"on": "O", "ωB97M-V_charge_e": 0.373, "B3LYP-D4_bond_length_Å": 0.969}, "ωB97M-V_levels_eV": {"highest filled": -7.594, "lowest empty": 0.711}, "ωB97M-V_dipole_D": 3.21, "ωB97M-V_SMD_solvation_energy_kJ_per_mol": -880.1, "B3LYP-D4_zero_point_energy_kJ_per_mol": 168.4, "symmetry_number": 4, "searched": {"relaxations by the learned potential": 528, "constitutions ranked by DFT": 23, "forms that DFT began to relax": 28}, "other_forms": [{"form": "[MoOCl(OH)₃]²⁻", "spin": "singlet", "shape": "trigonal bipyramidal", "donors": {"Cl": 1, "OH": 3, "O": 1}, "free_energy_above_it_with_no_outer_waters_kJ_per_mol": {"ωB97M-V": 7.8, "PBE0-D3(BJ)": 17.4, "r²SCAN-D4": 34.0, "LC-ωPBE-D3(BJ)": 26.4}}, {"form": "[MoOCl(OH)₃]²⁻", "spin": "triplet", "shape": "trigonal bipyramidal", "donors": {"Cl": 1, "O": 1, "OH": 3}, "free_energy_above_it_with_no_outer_waters_kJ_per_mol": {"ωB97M-V": 20.4, "PBE0-D3(BJ)": 12.5, "r²SCAN-D4": 18.8, "LC-ωPBE-D3(BJ)": 20.9}}], "B3LYP-D4_harmonic_wavenumbers_cm⁻¹": "112 127 143 161 167 168 194 214 228 251 253 267 300 360 389 442 447 455 475 568 682 695 709 721 732 3766 3775 3779 3782 3787", "B3LYP-D4_atoms_Å": "Mo 0.000 0.000 0.000; Cl 0.228 -2.100 1.372; O -0.217 1.679 -1.148; O 1.947 0.435 0.328; O 0.498 -0.985 -1.687; O -1.950 -0.452 -0.305; O -0.511 1.073 1.632; H -0.518 2.437 -0.624; H 2.215 1.266 -0.094; H 0.708 -1.921 -1.554; H -2.213 -1.277 0.131; H -0.516 0.558 2.453", "its_clusters_with_outer_waters": [{"hydrogen_bonds_given_to_the_outer_waters": 4, "hydrogen_bonds_taken_from_them": 11, "ωB97M-V_charge_on_them_e": -0.68, "B3LYP-D4_bonds_to_the_centre_Å": {"Cl": [2.549], "OH": [1.986, 1.998, 2.034, 2.046, 2.054]}, "ωB97M-V_chemical_potential_less_that_with_no_outer_waters_kJ_per_mol": -38.2}], "the_first_cluster's_B3LYP-D4_atoms_Å": "Mo 0.000 0.000 0.000; Cl 0.800 -1.767 1.654; O -0.629 1.412 -1.352; O 1.884 0.652 -0.138; O 0.313 -1.268 -1.558; O -1.891 -0.764 0.160; O -0.426 1.316 1.426; H -0.890 2.226 -0.894; H 2.035 1.235 -0.905; H 0.416 -2.209 -1.328; H -2.086 -1.147 1.038; H -0.097 1.128 2.328; O 2.067 -0.622 -3.480; H 1.651 -0.885 -4.315; H 1.419 -0.898 -2.774; O -0.177 -4.061 -0.531; H 0.025 -3.567 0.284; H -1.067 -3.731 -0.804; O -2.159 -1.810 2.831; H -1.195 -1.945 2.736; H -2.533 -2.696 2.953; O -2.947 2.272 1.565; H -3.419 1.797 0.848; H -2.005 1.964 1.482; O 1.042 0.704 3.849; H 0.989 -0.233 3.594; H 1.795 1.045 3.305; O -3.415 0.568 3.745; H -3.285 1.189 2.991; H -2.966 -0.254 3.463; O -2.721 0.947 -2.968; H -1.912 1.147 -2.420; H -3.401 0.808 -2.276; O -4.033 0.624 -0.489; H -3.245 0.047 -0.248; H -4.817 0.104 -0.260; O 1.589 2.059 -2.792; H 1.823 1.175 -3.153; H 0.728 1.889 -2.329; O -1.538 -1.504 -3.560; H -2.053 -0.670 -3.456; H -0.817 -1.398 -2.890; O 2.971 1.610 2.105; H 2.605 1.246 1.248; H 3.844 1.200 2.202; O -2.595 -2.909 -1.338; H -2.387 -2.118 -0.773; H -2.355 -2.585 -2.234"}], "run_times": ["a search by a learned potential (OrbMol-v2, with a cheap continuum), with single points and forces by B3LYP-D4 in C-PCM water in PySCF, 3 runs (12 to 15 atoms): 204 to 388 s each on 8 vCPUs (AMD EPYC, Intel Xeon).", "relaxation of the likeliest forms by B3LYP-D4 in C-PCM water, in PySCF, 6 runs (11 to 12 atoms): 208 to 642 s each on 8 vCPUs (AMD EPYC, Intel Xeon).", "a search by a learned potential (OrbMol-v2, with a cheap continuum and a closed-shell stand-in for the centre), with single points and forces by B3LYP-D4 in C-PCM water in PySCF, 3 runs (12 to 14 atoms): 137 to 200 s each on 8 vCPUs (AMD EPYC, Intel Xeon).", "a search by a learned potential (OrbMol-v2, with a cheap continuum), with single points by B3LYP-D4 in C-PCM water in PySCF (3 atoms): 18 s on 8 vCPUs (AMD EPYC).", "relaxation of the likeliest forms by B3LYP-D4 in C-PCM water, in PySCF (3 atoms): 17 s on 4 vCPUs (AMD EPYC).", "vibrations by B3LYP-D4 in C-PCM water, in PySCF, 5 runs (2 to 9 atoms): 5 to 277 s each on 4 vCPUs (AMD EPYC).", "def2-TZVPD single points in PySCF, in four functionals in SMD water, and in ωB97M-V also in C-PCM and a vacuum, 12 runs (2 to 12 atoms): 5 to 421 s each on 4 vCPUs (AMD EPYC, Intel Xeon).", "a search for forms with more bound waters by a learned potential (OrbMol-v2, with a cheap continuum), with single points by B3LYP-D4 in C-PCM water in PySCF (11 atoms): 44 s on 8 vCPUs (AMD EPYC).", "a search of outer waters by a learned potential (OrbMol-v2, with a cheap continuum), 2 runs (44 to 48 atoms): 615 to 844 s each on 32 vCPUs (AMD EPYC).", "relaxation with outer waters by B3LYP-D4 in C-PCM water, in PySCF, 4 runs (44 to 48 atoms): 924 to 1,962 s each on 16 vCPUs (AMD EPYC, Intel Xeon).", "a search of outer waters by a learned potential (OrbMol-v2, with a cheap continuum), with a closed-shell stand-in for the centre, 2 runs (44 to 48 atoms): 624 to 698 s each on 32 vCPUs (Intel Xeon).", "vibrations with outer waters by B3LYP-D4 in C-PCM water, in PySCF, 5 runs (44 to 48 atoms): 1,146 to 1,926 s each on 32 vCPUs (AMD EPYC, Intel Xeon).", "def2-TZVPD single points in PySCF, in three functionals in SMD water, 2 runs (44 to 48 atoms): 1,642 to 1,735 s each on 16 vCPUs (AMD EPYC, Intel Xeon).", "vibrations by B3LYP-D4 in C-PCM water, in PySCF (12 atoms): 137 s on 16 vCPUs (AMD EPYC).", "relaxation by B3LYP-D4 in C-PCM water, in PySCF (2 atoms): 17 s on 4 vCPUs (AMD EPYC)."]}